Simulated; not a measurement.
{"formula": "ScZr2Ru3", "space_group": "P4/mmm", "property": "surface energy and work function", "of": {"face": "(1 0 0)", "termination": "half a plane of Ru, with ScZr2 at 1.62 Å beneath it as cut"}, "method": {"name": "r²SCAN on a slab", "program": "dft", "known_error": "In our r²SCAN tests, work functions were 0.2 eV too low on average and up to 0.7 (37 faces of 16 crystals), and five elements' mean surface energies within 21% of measurement; compounds' are untested."}, "notes": ["The surface stress is rough: in our test on one face of a metal, it went from 0.8 to 1.9 N/m with the mesh and the thickness.", "The cut leaves half of one plane on each side, and a face that ends in a whole plane can have very different values.", "The cut breaks 25.4 Ru–Ru (3.21 to 3.24 Å), 25.4 Zr–Ru (2.77 to 2.83 Å), 12.7 Sc–Ru (2.82 Å), 6.4 Zr–Zr (3.24 Å) and 3.2 Sc–Sc (3.24 Å) bonds per nm², for the two new faces together.", "The slab is bare and stoichiometric. A learned potential (PET-OMat) chose its cut and starting positions, from which r²SCAN relaxed it. A reconstruction may have been missed, and no other thickness was tried."], "values": {"surface_energy_J_per_m2": 2.5, "work_function_eV": 3.86, "tensile_surface_stress_averaged_over_directions_N_per_m": 1.2, "outer_atoms_move_out_from_slab_middle_A": {"Ru": -0.37}}, "structure": {"cell": {"a": 3.242, "c": 9.71}, "sites": [["Sc", "1a", 0, 0, 0], ["Zr", "2g", 0, 0, 0.3295], ["Ru", "1d", 0.5, 0.5, 0.5], ["Ru", "2h", 0.5, 0.5, 0.169]], "relaxed_in": "r²SCAN", "starting_structure": "a calculated one from the Open Quantum Materials Database", "slab": {"atoms": 60, "thickness_A": 16.2, "surface_cell": {"a": 6.48, "b": 9.71, "gamma": 90.0}}}, "ground_state": {"method": "r²SCAN", "program": "dft", "energy_above_hull_meV_per_atom": 8, "magnetic_order": "none"}, "notes_on_the_results": {"notes": ["Another cut of this face gives 2.84 J/m², as the mean of its two sides.", "The remaining notes are on the crystal's structure and ground state.", "The crystal lies 8 meV per atom above another structure of this formula, one from Alexandria in space group P-3m1."]}, "run_times": {"this_property": ["The learned potential PET-OMat, first guess at the structure, which DFT may not use (6 atoms): 9 s on 4 vCPUs (Intel Xeon).", "The learned potential PET-OMat, screening and relaxations of candidate slabs, 3 runs (at most 112 atoms): from 28 s (1 face) to 2.6 min (14 faces) on 16 vCPUs (AMD EPYC), summing to 4.3 min.", "r²SCAN relaxation in a fixed cell, 4 runs (cell with vacuum): from 19 s (12 atoms, 144 k-points, 4 steps) to 52 s (60 atoms, 24 k-points, 5 steps) on 16 vCPUs, summing to 2.6 min.", "r²SCAN single point, 4 runs: from 17 s (12 atoms, 1,080 k-points) to 76 s (60 atoms, 54 k-points, cell with vacuum) on 16 vCPUs (AMD EPYC), summing to 3.1 min.", "r²SCAN single point, 4 runs: from 46 s (6 atoms, 2,023 k-points) to 2.2 min (12 atoms, 289 k-points, cell with vacuum) on 4 vCPUs (Intel Xeon), summing to 5.9 min.", "Together these used 3.1 vCPU-hours.", "These runs were for 4 cuts of its faces together."]}}